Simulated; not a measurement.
{"formula": "Y4FeAg", "space_group": "C2/c", "property": "magnetic moments under pressure", "method": {"name": "r²SCAN, from cells of slightly less and more volume with the shape and atoms relaxed, at 0 K", "program": "dft", "known_error": "In our tests of r²SCAN on three strongly magnetic metals, the net moment's fall with pressure was within 12% of the measured one in two of them, but three times too small in YFe₂, and in 29 crystals whose d ln m/d ln V was 1 or more, another meta-GGA found no magnetic order in half, and typically differed by a factor of two in the rest."}, "notes": ["The remaining notes are on the crystal's structure and ground state.", "r²SCAN puts the magnetic metals Cr, Fe and Co too low in energy beside many of their compounds, so one that has been made can seem unstable, most of all where that element is among its competing phases.", "r²SCAN can give a metal moments that are too large, or that the real one lacks, and can choose the wrong order."], "caution": "Some of these results are doubtful; see the notes after them.", "values": {"log_moment_slope_with_log_volume": 0.89, "hydrostatic_bulk_modulus_GPa": 46.1}, "structure": {"cell": {"a": 8.52, "b": 12.562, "c": 6.171, "beta": 105.17}, "sites": [["Y", "8f", 0.1009, 0.1746, 0.0386], ["Y", "8f", 0.2106, 0.421, 0.4093], ["Fe", "4e", 0, 0.0014, 0.25], ["Ag", "4e", 0, 0.6268, 0.25]], "relaxed_in": "r²SCAN", "starting_structure": "a calculated one from the Alexandria database"}, "ground_state": {"method": "r²SCAN", "program": "dft", "energy_above_hull_meV_per_atom": 95, "magnetic_order": "antiferromagnetic"}, "notes_on_the_results": {"notes": ["With 2% less and more volume (steps of 0.02 in ln V), and the shape and atoms relaxed, in the same magnetic order, the pressure changes by +0.95 and −0.89 GPa, which is a bulk modulus of 46.1 GPa. Each 1% of volume changes a by 0.30%, b by 0.27% and c by 0.40%, and the angles too.", "The integral of the spin density's size, which is 0.90 μB per atom, changes by −1.87% when squeezed and by +1.71% when stretched, so d ln m/d ln V is 0.89.", "Its elastic constants didn't settle whether the structure is mechanically stable, and these results are for it with its symmetry kept."]}, "run_times": {"this_property": ["r²SCAN relaxation in a fixed cell, 7 runs (24 atoms, 144 k-points, spin-polarised): from 1.8 min to 5.9 min (both of those: 4 steps) on 16 vCPUs, summing to 27 min."]}}